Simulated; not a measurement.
{"formula": "Fe3(BO3)F3", "space_group": "P6_3/m", "property": "phonon spectrum", "method": {"name": "harmonic phonons by finite displacements in r²SCAN+U", "program": "The DFT code for the forces and phonopy 4.13 for the interpolation, with our own scripts for the force constants and sums", "known_error": "In our tests of r²SCAN on magnetic insulators, mostly with a U, the highest optical frequency at Γ, without any longitudinal shift, was typically 1% from the measured one and at worst 35% (17 crystals), and the entropy, which lacks the spins' part, up to 22% too low (4)."}, "notes": ["The force constants are from frozen waves at 4 distinct wavevectors, on a superlattice that is at least 6 Å across.", "The LO–TO splitting is from Born charges and ε∞ found by perturbation theory with PBEsol+U, on the crystal as relaxed in PBEsol+U, with a U of 3.5 eV on Fe, so the longitudinal modes and the highest frequency are less sure than the rest.", "On a superlattice under 10 Å across the displacements may be off by 5% or more, since it has few of the long waves on which they rest.", "The sums over the modes are given whether or not the crystal survives to each temperature, and leave out anharmonicity, thermal expansion and the spins' part.", "An instability between the calculated wavevectors could be missed, as could a weak one to a uniform strain.", "The Debye temperature is that of a Debye spectrum with the same mean frequency, and can lie far from the usual one, which rests on the sound waves.", "The dispersion's lines are in the reciprocal axes of the conventional cell, and run from Γ up to the wave that doubles the primitive cell. A point with * is interpolated, which is least sure for the lowest branches, and can make a real mode imaginary. At ζ = 0 the longitudinal modes have their shift for that direction. On a superlattice under 10 Å across, a low mode with * can be off by half or more, as one was in our test of HfVGe.", "The remaining notes are on the crystal's structure and ground state.", "In our tests on oxides, the gap in r²SCAN with a U missed measured ones by 0.5 eV on average, and was about as often too wide as too narrow.", "r²SCAN+U can choose the wrong magnetic order, or give one to a crystal that really has none."], "caution": "The crystal's structure or ground state is in some doubt; see the notes after the results.", "structure": {"cell": {"a": 8.887, "c": 3.342}, "sites": [["Fe", "6h", 0.3691, 0.0306, 0.25], ["B", "2c", "1/3", "2/3", 0.25], ["O", "6h", 0.1553, 0.6007, 0.25], ["F", "6h", 0.2947, 0.2064, 0.25]], "relaxed_in": "r²SCAN+U (U = 2.5 eV on Fe)", "starting_structure": "a calculated one from the Open Quantum Materials Database"}, "values": {"has_imaginary_modes": false, "highest_frequency_cm-1": 1327, "optical_frequencies_at_gamma_cm-1": [84, 90, 90, 102, 117, 117, 124, 124, 142, 158, 158, 159, 159, 162, 171, 218, 223, 248, 248, 253, 253, 255, 255, 267, 267, 269, 297, 318, 318, 318, 320, 320, 323, 323, 323, 323, 330, 338, 361, 403, 421, 421, 473, 473, 487, 617, 617, 625, 625, 711, 711, 923, 934, 1197, 1197, 1305, 1305], "frequencies_at_zone_boundary_cm-1": {"M": [46, 51, 63, 82, 82, 103, 121, 122, 131, 133, 135, 142, 146, 146, 158, 162, 172, 207, 214, 220, 221, 223, 247, 248, 248, 252, 255, 269, 294, 294, 304, 304, 307, 312, 319, 322, 330, 333, 336, 344, 351, 366, 413, 437, 466, 483, 487, 493, 613, 614, 624, 631, 711, 711, 927, 930, 1198, 1279, 1310, 1313], "A": [106, 106, 131, 131, 131, 131, 139, 139, 139, 139, 158, 158, 173, 173, 173, 173, 198, 198, 245, 245, 245, 245, 265, 265, 284, 284, 294, 294, 294, 294, 308, 308, 308, 308, 322, 322, 350, 350, 350, 350, 370, 370, 440, 440, 449, 449, 449, 449, 608, 608, 608, 608, 753, 753, 922, 922, 1208, 1208, 1208, 1208], "L": [114, 114, 124, 124, 131, 131, 140, 140, 147, 147, 151, 151, 177, 177, 179, 179, 188, 188, 245, 245, 250, 250, 274, 274, 279, 279, 285, 285, 293, 293, 302, 302, 307, 307, 310, 310, 349, 349, 362, 362, 374, 374, 441, 441, 446, 446, 455, 455, 607, 607, 608, 608, 753, 753, 922, 922, 1208, 1208, 1208, 1208]}, "dispersion_cm-1": {"(ζ, 0, 0)": {"ζ = 0": [0, 0, 0, 84, 89, 89, 102, 117, 117, 124, 124, 142, 158, 159, 159, 162, 170, 171, 218, 223, 248, 248, 253, 253, 255, 255, 267, 269, 272, 297, 318, 318, 320, 320, 323, 323, 323, 323, 330, 338, 358, 361, 403, 421, 473, 473, 484, 487, 617, 617, 625, 629, 711, 711, 923, 934, 1197, 1287, 1305, 1305], "ζ = 1/4*": [29, 36, 68, 80, 80, 85, 108, 120, 123, 131, 135, 140, 149, 155, 156, 160, 171, 186, 219, 223, 240, 245, 247, 248, 253, 254, 255, 269, 278, 299, 304, 313, 314, 317, 320, 323, 327, 329, 337, 340, 354, 365, 407, 429, 469, 478, 485, 490, 614, 615, 626, 629, 711, 711, 924, 933, 1197, 1280, 1307, 1312], "ζ = 1/2": [46, 51, 63, 82, 82, 103, 121, 122, 131, 133, 135, 142, 146, 146, 158, 162, 172, 207, 214, 220, 221, 223, 247, 248, 248, 252, 255, 269, 294, 294, 304, 304, 307, 312, 319, 322, 330, 333, 336, 344, 351, 366, 413, 437, 466, 483, 487, 493, 613, 614, 624, 631, 711, 711, 927, 930, 1198, 1279, 1310, 1313]}, "(ζ, ζ, 0)": {"ζ = 0": [0, 0, 0, 84, 89, 89, 102, 117, 117, 124, 124, 142, 158, 159, 159, 162, 170, 171, 218, 223, 248, 248, 253, 253, 255, 255, 267, 269, 272, 297, 318, 318, 320, 320, 323, 323, 323, 323, 330, 338, 358, 361, 403, 421, 473, 473, 484, 487, 617, 617, 625, 629, 711, 711, 923, 934, 1197, 1287, 1305, 1305], "ζ = 1/3*": [60, 60, 74, 74, 75, 100, 120, 126, 132, 132, 135, 135, 143, 153, 153, 173, 187, 187, 207, 222, 222, 232, 232, 246, 250, 250, 256, 286, 286, 290, 302, 306, 306, 307, 325, 325, 332, 332, 335, 345, 345, 361, 417, 454, 454, 485, 490, 490, 608, 619, 619, 634, 711, 711, 928, 928, 1210, 1282, 1282, 1327], "ζ = 1/2": [46, 51, 63, 82, 82, 103, 121, 122, 131, 133, 135, 142, 146, 146, 158, 162, 172, 207, 214, 220, 221, 223, 247, 248, 248, 252, 255, 269, 294, 294, 304, 304, 307, 312, 319, 322, 330, 333, 336, 344, 351, 366, 413, 437, 466, 483, 487, 493, 613, 614, 624, 631, 711, 711, 927, 930, 1198, 1279, 1310, 1313]}, "(0, 0, ζ)": {"ζ = 0": [0, 0, 0, 84, 89, 89, 102, 117, 117, 124, 124, 142, 158, 158, 159, 159, 162, 171, 223, 233, 248, 248, 253, 253, 255, 255, 267, 267, 269, 318, 318, 318, 320, 320, 323, 323, 323, 323, 330, 338, 361, 403, 419, 421, 421, 473, 473, 487, 617, 617, 625, 625, 711, 731, 923, 934, 1197, 1197, 1305, 1305], "ζ = 1/4*": [69, 69, 93, 109, 109, 117, 121, 141, 141, 144, 150, 150, 164, 170, 170, 174, 174, 218, 234, 234, 234, 257, 257, 263, 264, 280, 280, 282, 282, 292, 296, 296, 302, 302, 320, 330, 343, 343, 344, 344, 361, 395, 424, 432, 432, 464, 464, 470, 613, 613, 614, 614, 731, 743, 916, 931, 1193, 1193, 1262, 1262], "ζ = 1/2": [106, 106, 131, 131, 131, 131, 139, 139, 139, 139, 158, 158, 173, 173, 173, 173, 198, 198, 245, 245, 245, 245, 265, 265, 284, 284, 294, 294, 294, 294, 308, 308, 308, 308, 322, 322, 350, 350, 350, 350, 370, 370, 440, 440, 449, 449, 449, 449, 608, 608, 608, 608, 753, 753, 922, 922, 1208, 1208, 1208, 1208]}}, "density_of_states": {"bin_width_cm-1": 100, "percent_of_modes": [4, 25, 22, 18, 10, 0, 7, 3, 0, 3, 0, 1, 5, 1]}, "mean_frequency_cm-1": 384, "mean_frequency_by_element_cm-1": {"Fe": 207, "B": 884, "O": 486, "F": 291}, "debye_temperature_of_the_mean_frequency_K": 736, "widest_gap_cm-1": 259, "branch_groups": [{"branches": 48, "range_cm-1": [0, 493], "kinetic_energy_percent": {"F": 37, "Fe": 37, "O": 23}}, {"branches": 4, "range_cm-1": [606, 634], "kinetic_energy_percent": {"O": 90}}, {"branches": 2, "range_cm-1": [711, 753], "kinetic_energy_percent": {"B": 77, "O": 22}}, {"branches": 2, "range_cm-1": [916, 934], "kinetic_energy_percent": {"O": 99}}, {"branches": 4, "range_cm-1": [1193, 1327], "kinetic_energy_percent": {"B": 74, "O": 25}}], "zero_point_energy_meV_per_atom": 71.3, "vibrational_free_energy_meV_per_atom": {"50 K": 71, "100 K": 70, "200 K": 60, "298 K": 44, "600 K": -44, "1000 K": -213}, "vibrational_entropy_J_per_K_mol_atoms": {"50 K": 1.1, "100 K": 4.7, "200 K": 13.0, "298 K": 19.9, "600 K": 34.6, "1000 K": 46.5}, "isochoric_heat_capacity_J_per_K_mol_atoms": {"50 K": 2.7, "100 K": 8.3, "200 K": 15.5, "298 K": 18.8, "600 K": 22.7, "1000 K": 24.0}, "isochoric_specific_heat_at_298_K_J_per_g_K": 0.665, "mean_on_site_force_constant_N_per_m": {"Fe": 177, "B": 592, "O": 304, "F": 112}, "rms_displacement_along_one_axis_at_298_K_Å": {"Fe": 0.083, "B": 0.075, "O": 0.086, "F": 0.105}, "rms_displacement_along_one_axis_at_0_K_Å": {"Fe": 0.043, "B": 0.052, "O": 0.056, "F": 0.063}, "rms_displacement_by_axis_at_298_K_Å": {"Fe": {"c": 0.081, "perpendicular to c": 0.084}, "B": {"c": 0.081, "perpendicular to c": 0.071}, "O": {"c": 0.1, "perpendicular to c": 0.078}, "F": {"c": 0.095, "perpendicular to c": 0.109}}}, "ground_state": {"method": "r²SCAN+U", "program": "dft", "energy_above_hull_meV_per_atom": 0, "magnetic_order": "antiferromagnetic"}, "notes_on_the_results": {"notes": ["The optical frequencies at Γ are without the shift of the longitudinal modes, which takes none above the highest.", "The zone's boundary is listed only where a wave doubles the cell. The softest mode there has 63% of its kinetic energy on Fe, 19% on F and 16% on O, and moves the atoms mostly perpendicular to c.", "The forces are those of its calculated antiferromagnetic order at 0 K.", "The remaining notes are on the crystal's structure and ground state.", "The lowest calculated mixture of competing phases rests on the fitted energy of Fe, with which that metal's compounds are usually off by 0.1 eV for each of its atoms, and seldom by over 0.3. Alloys and other metal-rich compounds of Fe are left out in r²SCAN+U, and one of them might lower the mixture."]}, "run_times": {"this_property": ["r²SCAN+U single point (20 atoms, 96 k-points, spin-polarised): 39 s on 4 vCPUs (AMD EPYC).", "r²SCAN+U single point, 55 runs (spin-polarised): from 28 s (20 atoms, 96 k-points) to 4.2 min (40 atoms, 48 k-points) on 16 vCPUs, summing to 80 min.", "PBEsol+U single point, 4 runs (20 atoms, spin-polarised): from 11 s (54 k-points, light settings) to 21 s (63 k-points) on 4 vCPUs (AMD EPYC), summing to 60 s.", "PBEsol+U single point (20 atoms, 275 k-points, spin-polarised): 13 s on 16 vCPUs (AMD EPYC).", "PBEsol+U search for the lowest filling of the orbitals, 2 runs (20 atoms, 20 k-points, spin-polarised, light settings): 10 to 33 s each on 4 vCPUs (AMD EPYC).", "PBEsol+U relaxation (20 atoms, 63 k-points, spin-polarised, 6 steps): 19 s on 16 vCPUs (AMD EPYC).", "PBEsol+U single point with band energies, 2 runs (20 atoms, 275 k-points, spin-polarised): 13 s (bands at 9 k-points) and 25 s (bands at 68 k-points) on 16 vCPUs.", "PBEsol+U DFPT permittivity and Born charges with their ground state (20 atoms, 63 k-points, spin-polarised): 3.0 min on 16 vCPUs (AMD EPYC).", "phonopy, phonon spectrum and thermal properties from given force constants (20 atoms): 7 s on 4 vCPUs (AMD EPYC).", "phonopy, phonon density of states from given force constants (20 atoms): 4 s on 4 vCPUs (AMD EPYC).", "phonopy, phonon dispersion from given force constants (20 atoms): 2 s on 4 vCPUs (AMD EPYC).", "Together these used 23 vCPU-hours."]}}